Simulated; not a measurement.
{"formula": "CaZr(SO4)3", "space_group": "R3c", "property": "point defect", "of": {"defect": "N on O's site", "site": ["O", "18b", 0.1906, 0.4527, 0.3218]}, "method": {"name": "HSE06 supercell at one k-point, with the atoms held where r²SCAN left them after a search in PBEsol, and corrected for its size", "program": "VASP 6.6.1, with our DFT code for the band gap and the permittivities, and pydefect 0.10.1 for the correction"}, "notes": ["Each charge's spin was chosen at a k-point that splits degenerate levels, and in PBEsol unless another came close there, so a higher one may be the true one. Only the nearest neighbours are listed, so longer bonds may be left out.", "The remaining notes are on the crystal's structure and ground state.", "The gap in r²SCAN is typically 20 to 30% too narrow, by our tests."], "caution": "Some of these results are doubtful; see the notes after them.", "structure": {"cell": {"a": 8.993, "c": 23.618}, "sites": [["Ca", "6a", 0, 0, -0.0044], ["Zr", "6a", 0, 0, 0.2075], ["S", "18b", 0.0682, 0.3731, 0.2728], ["O", "18b", 0.0283, 0.2073, 0.5582], ["O", "18b", 0.0747, 0.2132, 0.2585], ["O", "18b", 0.0958, 0.4373, 0.6237], ["O", "18b", 0.1906, 0.4527, 0.3218]], "relaxed_in": "r²SCAN", "starting_structure": "a calculated one from the Materials Project"}, "values": {"host_band_gap_eV": 5.9, "stable_charges": [1, 0, -1], "transition_levels": [{"charges": "+1/0", "above_valence_band_eV": 1.19, "below_conduction_band_eV": 4.71}, {"charges": "0/-1", "above_valence_band_eV": 2.38, "below_conduction_band_eV": 3.52}]}, "ground_state": {"method": "r²SCAN", "program": "our DFT code", "energy_above_hull_meV_per_atom": 2, "magnetic_order": "none"}, "notes_on_the_results": {"notes": ["Charges from +1 to −1 were calculated, in a supercell of 102 atoms whose images lie 9.4 Å apart. There, at one mean-value k-point, away from Γ, VASP relaxed twelve defect structures with PBEsol, and then, with r²SCAN, the best at each charge that the defect held. A relaxation stops, often at its first step in the second functional, once it is predicted to gain under 4 meV more in the first or 8 meV in the second, and that gain is counted. One that runs out of steps may have up to 50 meV left. The size correction (after Kumagai and Oba) uses a static permittivity of 7.2 to 7.4 by axis. Of three sites it is on the one that is lowest at a charge of −1, by 0.99 and 1.05 eV in PBEsol. Its other charges were started only there, and on another site its levels may differ. Of the four sites that O has, only three were calculated.", "VASP then ran HSE06 on three of the defect's structures and on the perfect cell, with the atoms held. Those are the states that were stable in r²SCAN or might become so, and the hybrid hasn't tested any other charge. The valence-band top is the perfect cell's highest level, moved by r²SCAN's step from its k-point to the true top, and the gap of 5.9 eV is HSE06's by our DFT code.", "As the Fermi level rises through the gap, the defect's charge goes from +1 to 0, then −1. (+1/0) lies 1.19 eV above the valence-band top and 4.71 eV below the conduction-band bottom. (0/−1) lies 2.38 eV above the valence-band top and 3.52 eV below the conduction-band bottom.", "Counting from the valence-band top, the study from r²SCAN's energies, in the same gap, has (+1/0) at 1.27 eV; (0/−1) at 2.44 eV.", "At a charge of −1, it has 1 S at 1.52 Å and 1 Zr at 1.94 Å, where O had 1 S at 1.51 Å and 1 Zr at 2.10 Å. At a charge of 0, with one unpaired electron and 70% of the atoms' spin on one N, it has 1 S at 1.55 Å and 1 Zr at 2.15 Å, where O had 1 S at 1.51 Å and 1 Zr at 2.10 Å. At a charge of +1, with two unpaired electrons and 73% of the atoms' spin on one N, it has 1 S at 1.62 Å and 1 Zr at 2.34 Å, where O had 1 S at 1.51 Å and 1 Zr at 2.10 Å.", "At a charge of +1, HSE06 leaves a force of 1.0 eV/Å, net of any in the perfect cell, on an atom, so that state might gain up to some tenths of an eV by relaxing.", "In the study in r²SCAN, the last hole at a charge of +1 is bound hardly more deeply, if at all, than one that traps itself in the perfect crystal, which gains 1.27 eV with its self-interaction avoided. So it may belong or pass to the host, and that charge may not be stable. HSE06 often makes so wide a gap too narrow, by a few tenths of an eV or, in the widest, by over 2 eV, so levels may lie further from one edge or both than is given, and one just inside the true gap may be missed."], "on_the_method": {"known_error": "Only two deep acceptors' levels were checked, which were 0.06 and 0.13 eV deeper than measured."}}, "run_times": {"this_property": ["Our DFT code, r²SCAN single point (34 atoms, 16 k-points): 9 s on 4 vCPUs (AMD EPYC).", "Our DFT code, HSE06 single point (34 atoms, 16 k-points): 2.1 min on 16 vCPUs (Intel Xeon).", "Our DFT code, r²SCAN single point with band energies (34 atoms, 50 k-points, bands at 4 k-points): 22 s on 16 vCPUs (Intel Xeon).", "Our DFT code, r²SCAN DFPT Γ-point phonons, permittivity and Born charges with their ground state (34 atoms, 16 k-points, further k-points of its own for the field's response): 83 s on 16 vCPUs (AMD EPYC).", "pydefect, finite-size charge corrections, 13 runs: 2 to 3 s each on 4 vCPUs (AMD EPYC), summing to 29 s.", "Its runs, timed or not, include those on the perfect crystal, and the semilocal search for the defect's structures."]}}